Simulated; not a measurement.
{"formula": "Ca2Pd5Ge2", "space_group": "P4/mmm", "property": "electric field gradients and quadrupole couplings", "method": {"name": "r²SCAN", "program": "our DFT code", "known_error": "In our tests on 74 crystals, 83 quadrupole couplings of various elements lay typically 10% from the measured ones, and within 25% four times in five, though small ones can be far off."}, "notes": ["The gradients are for atoms at rest. Vzz is the tensor's principal value of largest size. A coupling is the size of eQVzz/h, for the isotope's tabulated quadrupole moment Q (Stone, IAEA, INDC(NDS)-0833, 2021). A site's number counts its element's sites in the structure's order."], "caution": "Some of these results are doubtful; see the notes after them.", "values": {"sites": {"Ca1": {"Vzz_1e21_V_per_m2": 0.13, "asymmetry": 0.0, "Vzz_axis": "along c", "isotope": "43Ca", "quadrupole_coupling_size_MHz": 0.127, "highest_NQR_line_MHz": 0.027}, "Ca2": {"Vzz_1e21_V_per_m2": -1.88, "asymmetry": 0.0, "Vzz_axis": "along c", "isotope": "43Ca", "quadrupole_coupling_size_MHz": 1.85, "highest_NQR_line_MHz": 0.397}, "Pd1": {"Vzz_1e21_V_per_m2": -5.83, "asymmetry": 0.0, "isotope": "105Pd", "quadrupole_coupling_size_MHz": 93.1, "highest_NQR_line_MHz": 27.9}, "Pd2": {"Vzz_1e21_V_per_m2": 2.68, "asymmetry": 0.77, "isotope": "105Pd", "quadrupole_coupling_size_MHz": 42.8, "highest_NQR_line_MHz": 11.8}, "Ge": {"Vzz_1e21_V_per_m2": 4.23, "asymmetry": 0.0, "isotope": "73Ge", "quadrupole_coupling_size_MHz": 20.0, "highest_NQR_line_MHz": 3.34}}}, "structure": {"cell": {"a": 4.234, "c": 9.025}, "sites": [["Ca", "1a", 0, 0, 0], ["Ca", "1b", 0, 0, 0.5], ["Pd", "1c", 0.5, 0.5, 0], ["Pd", "4i", 0, 0.5, 0.2252], ["Ge", "2h", 0.5, 0.5, 0.3591]], "relaxed_in": "r²SCAN", "starting_structure": "a calculated one from the Alexandria database"}, "ground_state": {"method": "r²SCAN", "program": "our DFT code", "energy_above_hull_meV_per_atom": 42, "magnetic_order": "none"}, "notes_on_the_results": {"notes": ["At Ca1, a coarser mesh of k-points changes the gradient by 7%.", "The gradient at Pd1 and Pd2 is what is left of large parts that cancel. In our repeats of gradients over 0.3 × 10²¹ V/m² that passed our other checks, our DFT code's and VASP's sizes differed by over a quarter at 3 of 36 sites of Pd and 12 of 55 of Pt.", "At Pd1, Pd2 and Ge, a coarser mesh of k-points may change the gradient by up to a quarter, or by 0.04 × 10²¹ V/m² where it is small."]}, "run_times": {"this_property": ["Our DFT code, r²SCAN single point with electric field gradients (9 atoms, 2,352 k-points): 14 s on 16 vCPUs (AMD EPYC).", "Our DFT code, r²SCAN single point with electric field gradients (9 atoms, 1,152 k-points): 27 s on 4 vCPUs (AMD EPYC).", "Together these used 5.5 vCPU-minutes."]}}